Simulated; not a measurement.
{"series": "the passivants of one O vacancy (at O200, a vacancy of O) in a stack of SiO₂ on strained Si₀.₇₅Ge₀.₂₅(001), by the passivant", "what_changes": "the passivant", "about": "These values are gathered from the members' own records, and the series may have further members that aren't given here. A pair of members is compared in the methods that have both. The methods disagree on it if two put it in opposite orders, each by more than any stated margin, and it's otherwise too close to tell if one is within that margin. Signs are counted likewise. A percentage is null where the mean size is within the margin. Agreement between methods doesn't show that they're right.", "quantities": [{"quantity": "the binding energy against the free atoms or radicals, in eV, with the Fermi level at mid-gap in Si₀.₇₅Ge₀.₂₅", "methods_and_checks": ["Plane-wave PAW DFT, with waves that fade out about a cutoff of 510 eV and end at 561, the one k-point (¼, ¼, ¼) and 0.01 eV of Gaussian smearing. The meta-GGA r²SCAN and the screened hybrid HSE06 each relaxed all the atoms, at a fixed lattice. The learned potential PET-MAD proposed the forms. Each defect is in its lowest held charge, and a group such as OH is whole unless a note says otherwise. A layer's band edges are calculated apart, in the same functional on a k-mesh, and lined up by the potential at its inner atoms. They are the bulk material's, and lack a thin layer's confinement, though a monolayer's are those of the lone sheet. A crystal's have r²SCAN's shift from spin–orbit coupling, which nothing else has, and a glass's lie in the tails of its bands. Against 10 measured activation energies of H₂'s reaction with dangling bonds and of the H's loss, with zero-point terms, HSE06 was 0.35 eV off on average (16% of their size). That missed our marks, but beat predicting no change between like cases. The others' mean misses were: HISS 0.36 eV (17%), r²SCAN 0.39 eV (18%). At the Si and Ge of a channel, its barriers counted from H₂ in the gas were on average 0.33 eV too low (21%), and its energies to free an H atom 0.48 eV too high (18%). Some of the measured barriers count from H₂ dissolved in the oxide, which could move that first error by 0.1 eV (6%) either way. Those are all in Si, SiGe, SiC or SiO₂, and no other material's, passivant's or step's energy was checked. r²SCAN's anharmonic X–H stretches were on average 2.6% from 12 measured ones, some of them on free surfaces. That failed our check, as it did no better between like cases than predicting no change. Against 10 measured levels of dangling bonds at Si and SiC under SiO₂, HSE06 was 0.58 eV off on average (28% of the gap). That failed our check, as it did no better between like cases than predicting no change. On Si its +1/0 levels were on average 0.31 eV too low (28%), and its 0/−1 levels 0.13 eV too high (12%). On SiC those of a C adatom over a second-layer C, which may not be the measured centre, were 2.01 eV too high (62%). Against 46 measured levels of main-group defects in bulk crystals, placed in the middle of such stacks' channels, HSE06 gave a value for 43, and was 0.13 eV off on average (7% of the gap). That missed our marks, but beat predicting no change between like cases. Against 24 measured levels of transition metals placed likewise, HSE06 was 0.18 eV off on average (13% of the gap). That passed our check. Against 9 measured levels in insulators, which are less surely assigned, HSE06 gave a value for 7, and was 0.54 eV off on average (8% of the insulator's calculated gap), mostly too low. That missed our marks, but beat predicting no change between like cases. Against 36 measured valence offsets at insulators, HSE06 was 0.73 eV off on average (36% of their size), mostly too low. That missed our marks, but beat predicting no change between like cases. HSE06's isotropic hyperfine couplings were a median of 22% from 9 measured ones. That missed our marks, but beat predicting no change between like cases. On SiO₂ on strained Si₀.₇₅Ge₀.₂₅(001): The disorder of so small a cell leaves a built-in field of about 0.5 V/nm in the film, in HSE06, which shifts its levels with depth. The alloy's order has two planes of pure Si and two of half Ge in turn, which a trend with depth will follow. The three planes beside interface 2 have no Ge."], "members": [{"member": "2 F", "HSE06": 10.38, "HISS": 10.83, "r²SCAN": 10.83}, {"member": "2 H", "note": "In HSE06's charge +2 the passivant has left the vacancy's neighbours, and bonds only to O174 and O208. That charge's energies and levels are those of the open vacancy with the passivant beside it. In HSE06's charge +1 the passivant has left the vacancy's neighbours, and bonds only to O174 and O208. That charge's energies and levels are those of the open vacancy with the passivant beside it.", "HSE06": 5.22, "HISS": 5.51, "r²SCAN": 5.39}, {"member": "F", "note": "At mid-gap HSE06 has the charge 0 when bare, and +1 with the passivant.", "HSE06": 4.39, "HISS": 4.69, "r²SCAN": 4.55}, {"member": "H", "HSE06": 1.59, "HISS": 1.81, "r²SCAN": 1.75}, {"member": "NH", "note": "In HSE06's charge −1 the group has come apart, as H210 has left it. In HSE06's charge −2 the group has come apart, as H210 has left it.", "HSE06": 6.26, "HISS": 6.51, "r²SCAN": 6.35}], "agreement": {"margin": 0.05, "all methods": {"on_each_member's_sign": {"agree": 5, "disagree": 0}, "on_each_pair's_order": {"agree": 10, "disagree": 0}}, "HISS against HSE06": {"on_each_member's_sign": {"agree": 5, "disagree": 0}, "on_each_pair's_order": {"agree": 10, "disagree": 0}, "mean_difference": 0.302, "mean_absolute_difference_as_percent_of_the_mean_size": 5.4, "mean_absolute_difference_in_changes_between_members_as_percent_of_their_mean_size": 2.6}, "r²SCAN against HSE06": {"on_each_member's_sign": {"agree": 5, "disagree": 0}, "on_each_pair's_order": {"agree": 10, "disagree": 0}, "mean_difference": 0.206, "mean_absolute_difference_as_percent_of_the_mean_size": 3.7, "mean_absolute_difference_in_changes_between_members_as_percent_of_their_mean_size": 3.8}}}, {"quantity": "the energy that passivation takes up, in eV, with atoms exchanged with their elements and the Fermi level at mid-gap in Si₀.₇₅Ge₀.₂₅", "methods_and_checks": ["Plane-wave PAW DFT, with waves that fade out about a cutoff of 510 eV and end at 561, the one k-point (¼, ¼, ¼) and 0.01 eV of Gaussian smearing. The meta-GGA r²SCAN and the screened hybrid HSE06 each relaxed all the atoms, at a fixed lattice. The learned potential PET-MAD proposed the forms. Each defect is in its lowest held charge, and a group such as OH is whole unless a note says otherwise. A layer's band edges are calculated apart, in the same functional on a k-mesh, and lined up by the potential at its inner atoms. They are the bulk material's, and lack a thin layer's confinement, though a monolayer's are those of the lone sheet. A crystal's have r²SCAN's shift from spin–orbit coupling, which nothing else has, and a glass's lie in the tails of its bands. Against 10 measured activation energies of H₂'s reaction with dangling bonds and of the H's loss, with zero-point terms, HSE06 was 0.35 eV off on average (16% of their size). That missed our marks, but beat predicting no change between like cases. The others' mean misses were: HISS 0.36 eV (17%), r²SCAN 0.39 eV (18%). At the Si and Ge of a channel, its barriers counted from H₂ in the gas were on average 0.33 eV too low (21%), and its energies to free an H atom 0.48 eV too high (18%). Some of the measured barriers count from H₂ dissolved in the oxide, which could move that first error by 0.1 eV (6%) either way. Those are all in Si, SiGe, SiC or SiO₂, and no other material's, passivant's or step's energy was checked. r²SCAN's anharmonic X–H stretches were on average 2.6% from 12 measured ones, some of them on free surfaces. That failed our check, as it did no better between like cases than predicting no change. Against 10 measured levels of dangling bonds at Si and SiC under SiO₂, HSE06 was 0.58 eV off on average (28% of the gap). That failed our check, as it did no better between like cases than predicting no change. On Si its +1/0 levels were on average 0.31 eV too low (28%), and its 0/−1 levels 0.13 eV too high (12%). On SiC those of a C adatom over a second-layer C, which may not be the measured centre, were 2.01 eV too high (62%). Against 46 measured levels of main-group defects in bulk crystals, placed in the middle of such stacks' channels, HSE06 gave a value for 43, and was 0.13 eV off on average (7% of the gap). That missed our marks, but beat predicting no change between like cases. Against 24 measured levels of transition metals placed likewise, HSE06 was 0.18 eV off on average (13% of the gap). That passed our check. Against 9 measured levels in insulators, which are less surely assigned, HSE06 gave a value for 7, and was 0.54 eV off on average (8% of the insulator's calculated gap), mostly too low. That missed our marks, but beat predicting no change between like cases. Against 36 measured valence offsets at insulators, HSE06 was 0.73 eV off on average (36% of their size), mostly too low. That missed our marks, but beat predicting no change between like cases. HSE06's isotropic hyperfine couplings were a median of 22% from 9 measured ones. That missed our marks, but beat predicting no change between like cases. On SiO₂ on strained Si₀.₇₅Ge₀.₂₅(001): The disorder of so small a cell leaves a built-in field of about 0.5 V/nm in the film, in HSE06, which shifts its levels with depth. The alloy's order has two planes of pure Si and two of half Ge in turn, which a trend with depth will follow. The three planes beside interface 2 have no Ge."], "members": [{"member": "2 F", "HSE06": -8.82, "HISS": -9.53, "r²SCAN": -9.12}, {"member": "2 H", "note": "In HSE06's charge +2 the passivant has left the vacancy's neighbours, and bonds only to O174 and O208. That charge's energies and levels are those of the open vacancy with the passivant beside it. In HSE06's charge +1 the passivant has left the vacancy's neighbours, and bonds only to O174 and O208. That charge's energies and levels are those of the open vacancy with the passivant beside it.", "HSE06": -0.69, "HISS": -0.99, "r²SCAN": -0.73}, {"member": "F", "note": "At mid-gap HSE06 has the charge 0 when bare, and +1 with the passivant.", "HSE06": -3.61, "HISS": -4.04, "r²SCAN": -3.7}, {"member": "H", "HSE06": 0.67, "HISS": 0.46, "r²SCAN": 0.59}, {"member": "NH", "note": "In HSE06's charge −1 the group has come apart, as H210 has left it. In HSE06's charge −2 the group has come apart, as H210 has left it.", "HSE06": -2.79, "HISS": -3.21, "r²SCAN": -2.89}], "agreement": {"margin": 0.05, "all methods": {"on_each_member's_sign": {"agree": 5, "disagree": 0}, "on_each_pair's_order": {"agree": 10, "disagree": 0}}, "HISS against HSE06": {"on_each_member's_sign": {"agree": 5, "disagree": 0}, "on_each_pair's_order": {"agree": 10, "disagree": 0}, "mean_difference": -0.414, "mean_absolute_difference_as_percent_of_the_mean_size": 12.5, "mean_absolute_difference_in_changes_between_members_as_percent_of_their_mean_size": 5.2}, "r²SCAN against HSE06": {"on_each_member's_sign": {"agree": 5, "disagree": 0}, "on_each_pair's_order": {"agree": 10, "disagree": 0}, "mean_difference": -0.122, "mean_absolute_difference_as_percent_of_the_mean_size": 3.7, "mean_absolute_difference_in_changes_between_members_as_percent_of_their_mean_size": 2.5}}}, {"quantity": "the level +1/0 with the passivant, in eV over the valence edge of Si₀.₇₅Ge₀.₂₅", "methods_and_checks": ["Plane-wave PAW DFT, with waves that fade out about a cutoff of 510 eV and end at 561, the one k-point (¼, ¼, ¼) and 0.01 eV of Gaussian smearing. The meta-GGA r²SCAN and the screened hybrid HSE06 each relaxed all the atoms, at a fixed lattice. The learned potential PET-MAD proposed the forms. Each defect is in its lowest held charge, and a group such as OH is whole unless a note says otherwise. A layer's band edges are calculated apart, in the same functional on a k-mesh, and lined up by the potential at its inner atoms. They are the bulk material's, and lack a thin layer's confinement, though a monolayer's are those of the lone sheet. A crystal's have r²SCAN's shift from spin–orbit coupling, which nothing else has, and a glass's lie in the tails of its bands. Against 10 measured activation energies of H₂'s reaction with dangling bonds and of the H's loss, with zero-point terms, HSE06 was 0.35 eV off on average (16% of their size). That missed our marks, but beat predicting no change between like cases. The others' mean misses were: HISS 0.36 eV (17%), r²SCAN 0.39 eV (18%). At the Si and Ge of a channel, its barriers counted from H₂ in the gas were on average 0.33 eV too low (21%), and its energies to free an H atom 0.48 eV too high (18%). Some of the measured barriers count from H₂ dissolved in the oxide, which could move that first error by 0.1 eV (6%) either way. Those are all in Si, SiGe, SiC or SiO₂, and no other material's, passivant's or step's energy was checked. r²SCAN's anharmonic X–H stretches were on average 2.6% from 12 measured ones, some of them on free surfaces. That failed our check, as it did no better between like cases than predicting no change. Against 10 measured levels of dangling bonds at Si and SiC under SiO₂, HSE06 was 0.58 eV off on average (28% of the gap). That failed our check, as it did no better between like cases than predicting no change. On Si its +1/0 levels were on average 0.31 eV too low (28%), and its 0/−1 levels 0.13 eV too high (12%). On SiC those of a C adatom over a second-layer C, which may not be the measured centre, were 2.01 eV too high (62%). Against 46 measured levels of main-group defects in bulk crystals, placed in the middle of such stacks' channels, HSE06 gave a value for 43, and was 0.13 eV off on average (7% of the gap). That missed our marks, but beat predicting no change between like cases. Against 24 measured levels of transition metals placed likewise, HSE06 was 0.18 eV off on average (13% of the gap). That passed our check. Against 9 measured levels in insulators, which are less surely assigned, HSE06 gave a value for 7, and was 0.54 eV off on average (8% of the insulator's calculated gap), mostly too low. That missed our marks, but beat predicting no change between like cases. Against 36 measured valence offsets at insulators, HSE06 was 0.73 eV off on average (36% of their size), mostly too low. That missed our marks, but beat predicting no change between like cases. HSE06's isotropic hyperfine couplings were a median of 22% from 9 measured ones. That missed our marks, but beat predicting no change between like cases. On SiO₂ on strained Si₀.₇₅Ge₀.₂₅(001): The disorder of so small a cell leaves a built-in field of about 0.5 V/nm in the film, in HSE06, which shifts its levels with depth. The alloy's order has two planes of pure Si and two of half Ge in turn, which a trend with depth will follow. The three planes beside interface 2 have no Ge."], "members": [{"member": "2 H", "note": "In HSE06 these two charges are never the lowest together. In HSE06's charge +2 the passivant has left the vacancy's neighbours, and bonds only to O174 and O208. That charge's energies and levels are those of the open vacancy with the passivant beside it. In HSE06's charge +1 the passivant has left the vacancy's neighbours, and bonds only to O174 and O208. That charge's energies and levels are those of the open vacancy with the passivant beside it.", "HSE06": -3.13, "HISS": -3.33, "TASK": -4.25, "r²SCAN": -3.43}, {"member": "F", "HSE06": 0.59, "HISS": 0.71, "TASK": 0.26, "r²SCAN": 0.27}, {"member": "H", "HSE06": 0.44, "HISS": 0.5, "TASK": 0.2, "r²SCAN": 0.17}], "agreement": {"margin": 0.05, "HISS against HSE06": {"on_each_member's_sign": {"agree": 3, "disagree": 0}, "on_each_pair's_order": {"agree": 3, "disagree": 0}, "mean_difference": -0.00667, "mean_absolute_difference_as_percent_of_the_mean_size": 9.1, "mean_absolute_difference_in_changes_between_members_as_percent_of_their_mean_size": 8.6}, "TASK against HSE06": {"on_each_member's_sign": {"agree": 3, "disagree": 0}, "on_each_pair's_order": {"agree": 3, "disagree": 0}, "mean_difference": -0.563, "mean_absolute_difference_as_percent_of_the_mean_size": 40.6, "mean_absolute_difference_in_changes_between_members_as_percent_of_their_mean_size": 23.7}, "r²SCAN against HSE06": {"on_each_member's_sign": {"agree": 3, "disagree": 0}, "on_each_pair's_order": {"agree": 3, "disagree": 0}, "mean_difference": -0.297, "mean_absolute_difference_as_percent_of_the_mean_size": 21.4, "mean_absolute_difference_in_changes_between_members_as_percent_of_their_mean_size": 1.3}}}, {"quantity": "the level 0/−1 with the passivant, in eV over the valence edge of Si₀.₇₅Ge₀.₂₅", "methods_and_checks": ["Plane-wave PAW DFT, with waves that fade out about a cutoff of 510 eV and end at 561, the one k-point (¼, ¼, ¼) and 0.01 eV of Gaussian smearing. The meta-GGA r²SCAN and the screened hybrid HSE06 each relaxed all the atoms, at a fixed lattice. The learned potential PET-MAD proposed the forms. Each defect is in its lowest held charge, and a group such as OH is whole unless a note says otherwise. A layer's band edges are calculated apart, in the same functional on a k-mesh, and lined up by the potential at its inner atoms. They are the bulk material's, and lack a thin layer's confinement, though a monolayer's are those of the lone sheet. A crystal's have r²SCAN's shift from spin–orbit coupling, which nothing else has, and a glass's lie in the tails of its bands. Against 10 measured activation energies of H₂'s reaction with dangling bonds and of the H's loss, with zero-point terms, HSE06 was 0.35 eV off on average (16% of their size). That missed our marks, but beat predicting no change between like cases. The others' mean misses were: HISS 0.36 eV (17%), r²SCAN 0.39 eV (18%). At the Si and Ge of a channel, its barriers counted from H₂ in the gas were on average 0.33 eV too low (21%), and its energies to free an H atom 0.48 eV too high (18%). Some of the measured barriers count from H₂ dissolved in the oxide, which could move that first error by 0.1 eV (6%) either way. Those are all in Si, SiGe, SiC or SiO₂, and no other material's, passivant's or step's energy was checked. r²SCAN's anharmonic X–H stretches were on average 2.6% from 12 measured ones, some of them on free surfaces. That failed our check, as it did no better between like cases than predicting no change. Against 10 measured levels of dangling bonds at Si and SiC under SiO₂, HSE06 was 0.58 eV off on average (28% of the gap). That failed our check, as it did no better between like cases than predicting no change. On Si its +1/0 levels were on average 0.31 eV too low (28%), and its 0/−1 levels 0.13 eV too high (12%). On SiC those of a C adatom over a second-layer C, which may not be the measured centre, were 2.01 eV too high (62%). Against 46 measured levels of main-group defects in bulk crystals, placed in the middle of such stacks' channels, HSE06 gave a value for 43, and was 0.13 eV off on average (7% of the gap). That missed our marks, but beat predicting no change between like cases. Against 24 measured levels of transition metals placed likewise, HSE06 was 0.18 eV off on average (13% of the gap). That passed our check. Against 9 measured levels in insulators, which are less surely assigned, HSE06 gave a value for 7, and was 0.54 eV off on average (8% of the insulator's calculated gap), mostly too low. That missed our marks, but beat predicting no change between like cases. Against 36 measured valence offsets at insulators, HSE06 was 0.73 eV off on average (36% of their size), mostly too low. That missed our marks, but beat predicting no change between like cases. HSE06's isotropic hyperfine couplings were a median of 22% from 9 measured ones. That missed our marks, but beat predicting no change between like cases. On SiO₂ on strained Si₀.₇₅Ge₀.₂₅(001): The disorder of so small a cell leaves a built-in field of about 0.5 V/nm in the film, in HSE06, which shifts its levels with depth. The alloy's order has two planes of pure Si and two of half Ge in turn, which a trend with depth will follow. The three planes beside interface 2 have no Ge."], "members": [{"member": "F", "HSE06": 0.76, "HISS": 1.09, "TASK": 0.63, "r²SCAN": 0.52}, {"member": "H", "r²SCAN": 0.64}, {"member": "NH", "note": "In HSE06 these two charges are never the lowest together. In HSE06's charge −1 the group has come apart, as H210 has left it. In HSE06's charge −2 the group has come apart, as H210 has left it.", "HSE06": 2.7, "HISS": 2.94, "TASK": 2.2, "r²SCAN": 2.29}]}]}